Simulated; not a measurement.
{"formula": "UNbB4", "space_group": "P6/mmm", "property": "orbital make-up of the electronic states", "method": {"name": "r²SCAN, with Löwdin's projections of the states", "program": "our DFT code", "known_error": "In our tests on 61 crystals, our DFT code and VASP agreed within 0.05 eV on a centre and 1 point on a share nine times in ten, but another choice of orbitals often changes a share by 10 to 60% of itself, and typically moves a centre by 0.1 eV, or by 0.3 for an early metal's d and 0.7 for a metal's p."}, "notes": ["Our DFT code projects the states on free atoms' orbitals, made orthogonal by Löwdin's method, and our own script averages over energy, so counts and shares are approximate.", "A shell's centre is the mean energy of the middle 80% of its filled states, over all its element's atoms, and its marks are the means around their 10% and 90% points. Its count includes its share of the bonds, so a formally empty shell has one too.", "Energies are from the Fermi level, and states are counted down to −12 eV, or −17 for U 6d, Nb 4d and B 2p. A shell may have gaps between its marks, so its centre is a mean and needn't be a level. Weight in a distant band can pull a mark far out, and the centre too.", "In reality the 5f states of U are much changed by spin–orbit coupling and by correlation, which are left out, so their figures are only a rough guide.", "Densities of states are of both spins, and are converged to about 5%, except beside narrow peaks and in dips. Those at the Fermi level are averaged over about 0.1 eV, so beside a steep edge they take in its tail.", "The rest of the states lies in shells that aren't named, such as most elements' outer s, or in no orbital, as between the atoms. Most metals' empty p shells aren't projected on, so their neighbours' counts and shares take in part of that weight.", "The d shell of U is wide enough to take in part of the neighbours' states, so its weight in the filled states and at the Fermi level can be too high.", "The remaining notes are on the crystal's structure and ground state.", "A partly filled 5f shell has several states in r²SCAN, and a calculation can end in one that is up to 0.1 eV per atom above the lowest, with another gap and another ranking of the magnetic orders. In our tests, r²SCAN's volumes for metals with moments on uranium ran from 4% too small to 7% too large.", "DFT can miss strong correlation in the 5f bands of uranium, so the real states at the Fermi level may be quite different.", "r²SCAN can give a metal moments that are too large, or that the real one lacks, and can choose the wrong order."], "caution": "The crystal's structure or ground state is in some doubt; see the notes after the results.", "values": {"filled_shells": {"U 6d": {"electrons_per_atom": 2.6, "centre_eV": -4.07, "lower_mark_eV": -10.3, "upper_mark_eV": -1.1}, "U 5f": {"electrons_per_atom": 2.9, "centre_eV": -1.18, "lower_mark_eV": -3.7, "upper_mark_eV": -0.3}, "Nb 4d": {"electrons_per_atom": 4.0, "centre_eV": -4.09, "lower_mark_eV": -9.2, "upper_mark_eV": -1.1}, "B 2p": {"electrons_per_atom": 2.3, "centre_eV": -4.89, "lower_mark_eV": -9.4, "upper_mark_eV": -2.1}}, "states_at_the_fermi_level_per_eV_per_atom": 0.37, "mean_states_per_eV_per_atom_in_ranges_from_the_fermi_level": {"−1.5 to 0 eV": 0.37, "−0.3 to 0 eV": 0.31, "0 to 0.3 eV": 0.4, "0 to 1.5 eV": 0.83}, "shares_at_the_fermi_level_percent": {"U 5f": 57, "Nb 4d": 19, "U 6d": 11, "B 2p": 10, "the rest": 3}, "states_at_the_fermi_level_per_eV_per_atom_of_its_element": {"U 6d": 0.25, "U 5f": 1.27, "Nb 4d": 0.43, "B 2p": 0.055}}, "structure": {"cell": {"a": 3.088, "c": 7.389}, "sites": [["U", "1a", 0, 0, 0], ["Nb", "1b", 0, 0, 0.5], ["B", "4h", "1/3", "2/3", 0.2727]], "relaxed_in": "r²SCAN", "starting_structure": "a calculated one, made by putting other elements into a structure from the Materials Project or the Crystallography Open Database and relaxing it with the learned potential PET-OMat"}, "ground_state": {"method": "r²SCAN", "program": "our DFT code", "energy_above_hull_meV_per_atom": 0, "magnetic_order": "antiferromagnetic", "kind_of_order_is_decided_in_this_method": false}, "notes_on_the_results": {"notes": ["Within 1.5 eV of the Fermi level the density of states, per eV and atom and averaged over about 0.1 eV, is highest (1.59) at +1.40 eV. Within 1.5 eV of the Fermi level it is lowest (0.22) at −1.40 eV.", "The remaining notes are on the crystal's structure and ground state.", "The ground state's moments on uranium are the spins alone, without the orbital moments that spin–orbit coupling brings. The real moments on uranium, and their order, may be quite different, and in many such metals they vanish.", "The magnetic order is undecided, since the lowest states are too close to rank with confidence."]}, "run_times": {"this_property": ["Our DFT code, r²SCAN single point with density of states (12 atoms, 507 k-points, 2,880-point k-mesh for the density of states, spin-polarised): 8 s on 16 vCPUs (AMD EPYC)."]}}